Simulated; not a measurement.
{"formula": "Ba2MgAu3In4", "space_group": "P-4m2", "property": "electric field gradients and quadrupole couplings", "method": {"name": "r²SCAN", "program": "dft", "known_error": "These runs use's own PAW data, which differ from the ground state's."}, "notes": ["The gradients are for atoms at rest. Vzz is the tensor's principal value of largest size. A coupling is the size of eQVzz/h, for the isotope's tabulated quadrupole moment Q (Stone, IAEA, INDC(NDS)-0833, 2021). A site's number counts its element's sites in the structure's order.", "Spin–orbit coupling is left out, which can move the gradients at and beside Au and In. In our tests it moved some heavy elements' by next to nothing, and Bi's in Bi₂Se₃ by over half."], "caution": "Some of these results are doubtful; see the notes after them.", "structure": {"cell": {"a": 4.746, "c": 11.896}, "sites": [["Ba", "2g", 0, 0.5, 0.2538], ["Mg", "1a", 0, 0, 0], ["Au", "1b", 0.5, 0.5, 0], ["Au", "2g", 0, 0.5, 0.6307], ["In", "1c", 0.5, 0.5, 0.5], ["In", "1d", 0, 0, 0.5], ["In", "2g", 0, 0.5, 0.8652]], "relaxed_in": "r²SCAN", "starting_structure": "a calculated one from the Alexandria database"}, "values": {"sites": {"Ba": {"Vzz_1e21_V_per_m2": 4.83, "asymmetry": 0.12, "isotope": "137Ba", "quadrupole_coupling_size_MHz": 27.6, "highest_NQR_line_MHz": 13.8}, "Mg": {"Vzz_1e21_V_per_m2": -0.81, "asymmetry": 0.0, "isotope": "25Mg", "quadrupole_coupling_size_MHz": 3.88, "highest_NQR_line_MHz": 1.16}, "Au1": {"Vzz_1e21_V_per_m2": 0.85, "asymmetry": 0.0, "Vzz_axis": "along c", "isotope": "197Au", "quadrupole_coupling_size_MHz": 11.2, "highest_NQR_line_MHz": 5.61}, "Au2": {"Vzz_1e21_V_per_m2": -3.57, "asymmetry": 0.6, "Vzz_axis": "along c (towards a neighbouring In)", "isotope": "197Au", "quadrupole_coupling_size_MHz": 47.2, "highest_NQR_line_MHz": 25.0}, "In1": {"Vzz_1e21_V_per_m2": -2.77, "asymmetry": 0.0, "isotope": "115In", "quadrupole_coupling_size_MHz": 51.7, "highest_NQR_line_MHz": 8.62}, "In2": {"Vzz_1e21_V_per_m2": -3.57, "asymmetry": 0.0, "isotope": "115In", "quadrupole_coupling_size_MHz": 66.7, "highest_NQR_line_MHz": 11.1}, "In3": {"Vzz_1e21_V_per_m2": -3.43, "asymmetry": 1.0, "isotope": "115In", "quadrupole_coupling_size_MHz": 63.9, "highest_NQR_line_MHz": 9.75}}}, "ground_state": {"method": "r²SCAN", "program": "dft", "energy_above_hull_meV_per_atom": 65, "magnetic_order": "none"}, "notes_on_the_results": {"notes": ["At Au1, a coarser mesh of k-points changes the gradient by 9%.", "At Au2, a coarser mesh of k-points changes the gradient by 7%.", "By Löwdin's projections in the DFT code, Au1's d orbitals hold 9.69 electrons, and dxy + dx²−y² − (dxz + dyz)/2 − dz² is +0.01, with z along the axis of Vzz; Au2's d orbitals hold 9.63 electrons, and dxy + dx²−y² − (dxz + dyz)/2 − dz² is −0.01, with z along the axis of Vzz. These counts move charge from anions to cations, so they compare only between sites with like neighbours, and to about 0.03 electron. A positive imbalance makes Vzz more positive, but uneven p orbitals, which aren't counted, often outweigh it.", "The gradient at Au1 and Au2 is less sure than the known error says. Those of linear gold(I) were 11 to 38% too small, and those of square-planar gold(III) up to 1.9 mm/s off, most of all where the measured one is near zero.", "At Ba, Mg, In1, In2 and In3, a coarser mesh of k-points may change the gradient by up to a quarter, or by 0.04 × 10²¹ V/m² where it is small.", "Where the asymmetry is near 1, Vzz's sign and axis say little."]}, "run_times": {"this_property": ["r²SCAN single point with electric field gradients (10 atoms, 1,440 k-points): 1.9 min on 4 vCPUs (Intel Xeon).", "r²SCAN single point with electric field gradients on a coarser k-mesh as a check (10 atoms, 726 k-points): 92 s on 4 vCPUs (Intel Xeon).", "r²SCAN single point (10 atoms, 384 k-points): 36 s on 4 vCPUs (AMD EPYC).", "Together these used 16 vCPU-minutes."]}}